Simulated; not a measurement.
{"material": "A free film of monoclinic (P2₁/c) Hf0.5Zr0.5O2 with (001) faces, 6 layers of cations thick, at its crystal's own lattice, with 1 × (O replaced by NH) on each face of the cell", "series": ["A free film of monoclinic (P2₁/c) Hf0.5Zr0.5O2 with (001) faces, 6 layers of cations thick, at its crystal's own lattice, with both faces ended alike. What changes is the ending.", "A free film of a compound in the phase monoclinic (P2₁/c) with (001) faces, 6 layers of cations thick, at its crystal's own lattice, with 1 × (O replaced by NH) on each face of the cell. What changes is the compound.", "A free film of monoclinic (P2₁/c) Hf0.5Zr0.5O2 with (001) faces, 6 layers of cations thick, at its crystal's own lattice, with n × (O replaced by NH) on each face of the cell. What changes is the number n.", "A free film of Hf0.5Zr0.5O2 with faces that come from the fluorite cube's {100}, 6 layers of cations thick, at its crystal's own lattice, with 1 × (O replaced by NH) on each face of the cell. What changes is the phase and its face."], "method": "Plane-wave PAW DFT in VASP 6.6.1, with static nuclei and a 600 eV cutoff, on a neutral periodic film of Hf6Zr6O22N2H2 with 14 Å of vacuum and a dipole correction. It was cut from the crystal's r²SCAN+rVV10 structure (indexed on a cell of 5.109, 5.208 and 5.269 Å at 90.0°, 99.2° and 90.0°), with a face of 5.109 × 5.208 Å at 90.0°. Hf and Zr fill alternate planes, which cross the film. Energies are on a 2×2 k-mesh that is shifted off Γ. Levels are on a 2×2 one with Γ, which can miss a band's edge, and so are HSE06's energies, as differences from r²SCAN+rVV10's. One-shot HSE06 is HSE06's energy and levels on r²SCAN+rVV10's orbitals, without self-consistency. There is no vibrational energy, substrate or electrode. The learned potential PET-MAD, with an electrostatic term of ours, relaxed 858 arrangements of a face on 1 cut of the crystal, with the inside held, and then 30 whole films. With its steps, r²SCAN+rVV10 relaxed 3 structures, and this is the lowest that keeps the phase. The others ended +0.04 and +0.08 eV from it. No larger cell was searched, and no other phase unless the film fell into it. Every atom was free, with no symmetry. The other functionals' values are single points on that structure and on its crystal's. By our own marks, a film keeps its phase if at most a twentieth of its middle layers' bonds break, as few are new, and as vectors they lie within 0.42 Å of the crystal's on average. A bond that moves by over 1.2 Å counts as broken.", "known_errors": ["We have no measured energy for this sort of ending.", "The crystals' ionisation energies in HSE06, one-shot or self-consistent, against 9 from photoemission on oxides and GaN: 7% off on average (our mark is 10%), and 3 are too large in size; the changes between them are 71% off (mark 50%), and 24 of 27 go the right way. This missed our marks.", "A search with twice the effort, from another seed, found a lower form, by over 0.02 J/m², in 3 of 34 films with an ending or moved ions that keep their phase. The largest gain was 0.09 J/m², or 8% of their mean surface energy.", "The records give the forms so found, but a film with no such start may have missed as much.", "With hydrogen on the faces, the levels depend on which of several nearly tied arrangements is lowest. In 33 of our first 94 watered films with several forms, those within 0.1 eV of each other differed by over 0.5 eV in the vacuum's step, and by up to 1.9 eV, or 30% of an ionisation energy.", "In PBEsol, Quantum ESPRESSO's energies for each area differ from VASP's by 1.1% on average, in 82 of our bare films.", "On average over the 306 of our bare Hf0.5Zr0.5O2 films that had both, one-shot HSE06 differs from self-consistent HSE06 by 0.2% in the energy for each area, +0.05 eV (+0.6%) in the ionisation energy and +0.13 eV (+2.4%) in the gap."], "thickness_at_the_crystal's_density_nm": 1.56, "r²SCAN+rVV10_phase": "Of the 42 bonds that its middle has as cut, it has broken 0, and it has made 0 new. As vectors they lie 0.13 Å from the crystal's. The coordination there is 6.6. So it keeps its phase.", "energies": {"about": "The film's energy over that of its crystal and the gases, for the area of its two faces, so it's their mean. The cell takes up 2 NH3 and gives off 2 H2O, as free molecules at 0 K.", "surface_energy_J_per_m2": {"r²SCAN+rVV10": 2.575, "r²SCAN": 2.342, "PBEsol": 2.244, "LDA": 2.518, "one-shot HSE06": 2.175, "HSE06": 2.174, "spread_as_percent_of_the_main_value": 16}, "the_compound's_usual_phase": "monoclinic (P2₁/c)", "the_film's_energy_over_that_phase's_crystal_and_the_gases_meV_per_cation": {"r²SCAN+rVV10": 713.1, "r²SCAN": 648.5, "PBEsol": 621.2, "LDA": 697.2, "one-shot HSE06": 602.1, "HSE06": 601.7}, "its_own_crystal's_part_of_that_meV_per_cation": {"r²SCAN+rVV10": 0.4, "r²SCAN": 0.3, "PBEsol": 0.1, "LDA": 0.3, "one-shot HSE06": 0.1, "HSE06": 0.1}, "coverage": "3.76 × (O replaced by NH) per nm²", "energy_of_the_change_from_the_bare_film_eV": {"for": "each (O replaced by NH)", "r²SCAN+rVV10": 1.081, "r²SCAN": 1.117, "PBEsol": 1.037, "LDA": 1.017, "one-shot HSE06": 1.05, "HSE06": 1.051, "methods_agree_on_the_sign": "yes"}}, "r²SCAN+rVV10_stress": {"about": "The film's stress beyond its crystal's, as the mean of its two faces. It's positive where a face would shrink, and x is along the cell's first axis.", "surface_stress_N_per_m": {"xx": 2.11, "yy": 4.1, "xy": 5.07}}, "levels_eV": {"the_top's_vacuum_over_the_bottom's": {"r²SCAN+rVV10": 0.13, "r²SCAN": 0.13, "PBEsol": 0.12, "LDA": 0.11, "HSE06": 0.13}, "about_the_edges": "Against the vacuum beside each face. The film's own edges are its last filled and first empty levels, wherever in the film they lie. The crystal's edges are those of the bulk, placed by the mean potential at the middle layers' cations, so they leave out surface states and confinement.", "the_film's_own_edges": {"r²SCAN+rVV10": {"top": {"ionisation_energy": 5.55, "electron_affinity": 2.52}, "bottom": {"ionisation_energy": 5.42, "electron_affinity": 2.39}, "gap": 3.03}, "one-shot HSE06": {"top": {"ionisation_energy": 6.12, "electron_affinity": 2.1}, "bottom": {"ionisation_energy": 5.99, "electron_affinity": 1.97}, "gap": 4.02}, "HSE06": {"top": {"ionisation_energy": 6.08, "electron_affinity": 2.15}, "bottom": {"ionisation_energy": 5.96, "electron_affinity": 2.02}, "gap": 3.93}}, "the_crystal's_edges": {"r²SCAN+rVV10": {"top": {"ionisation_energy": 6.75, "electron_affinity": 2.42}, "bottom": {"ionisation_energy": 6.62, "electron_affinity": 2.3}, "gap": 4.32}, "one-shot HSE06": {"top": {"ionisation_energy": 7.48, "electron_affinity": 1.97}, "bottom": {"ionisation_energy": 7.35, "electron_affinity": 1.85}, "gap": 5.51}, "HSE06": {"top": {"ionisation_energy": 7.45, "electron_affinity": 2.03}, "bottom": {"ionisation_energy": 7.32, "electron_affinity": 1.91}, "gap": 5.41}}, "change_in_the_crystal's_ionisation_energy_from_the_bare_film_as_the_faces'_mean": {"r²SCAN+rVV10": -1.0, "one-shot HSE06": -0.99, "HSE06": -1.0, "methods_agree_on_the_sign": "yes"}}, "r²SCAN+rVV10_structure": {"about": "Coordinations are Hoppe's effective ones, with their weighted bond lengths. An anion's charge is Bader's, with its hydrogens'. A face's anions are those down to 1.2 Å under its outer layer of cations.", "space_group_within_0.05_A": "P1", "its_cut_leaves_two_like_faces": true, "the_crystal": {"coordination": 6.7, "bond_A": 2.134, "bader_charge_e": 2.66, "anions": ["4 O on 3 cations at 2.09 Å, -1.31 e", "4 O on 4 cations at 2.20 Å, -1.36 e"]}, "layers_of_cations_from_the_top": {"coordination": [4.9, 6.4, 6.6, 6.6, 6.4, 4.9], "bond_A": [2.082, 2.127, 2.13, 2.13, 2.124, 2.08], "bader_charge_e": [2.56, 2.66, 2.66, 2.66, 2.66, 2.55]}, "spacings_between_them_A": [2.625, 2.634, 2.629, 2.635, 2.622], "their_changes_from_the_crystal's_percent": [0.9, 1.3, 1.1, 1.3, 0.8], "each_face's_anions_and_any_foreign_ones_inside": {"top": ["1 NH on 2 cations at 2.12 Å, -1.17 e", "1 O on 2 cations at 2.03 Å, -1.29 e", "1 O on 3 cations at 2.05 Å, -1.29 e", "1 O on 4 cations at 2.23 Å, -1.37 e"], "bottom": ["1 NH on 2 cations at 2.12 Å, -1.17 e", "1 O on 2 cations at 2.02 Å, -1.29 e", "1 O on 3 cations at 2.05 Å, -1.29 e", "1 O on 4 cations at 2.23 Å, -1.37 e"]}, "cell_A": [[5.109, 0.0, 0.0], [0.0, 5.208, 0.0], [0.0, 0.0, 31.5]], "fractional_positions": {"H": "0.3672 0.7100 0.7775; 0.8183 0.2752 0.2225", "N": "0.3850 0.7212 0.7453; 0.7955 0.2713 0.2547", "O": "0.9307 0.2155 0.7321; 0.8693 0.7129 0.6882; 0.4645 0.2579 0.6754; 0.3944 0.7683 0.6609; 0.0072 0.3183 0.6444; 0.9258 0.8220 0.6066; 0.5488 0.2589 0.5890; 0.4621 0.7476 0.5784; 0.0941 0.1874 0.5601; 0.0046 0.6833 0.5240; 0.6328 0.2492 0.5046; 0.5433 0.7604 0.4950; 0.1765 0.3222 0.4768; 0.0888 0.8255 0.4404; 0.7133 0.2645 0.4214; 0.6275 0.7534 0.4105; 0.2539 0.1949 0.3944; 0.1769 0.6912 0.3553; 0.7774 0.2367 0.3390; 0.7135 0.7447 0.3241; 0.3090 0.2936 0.3126; 0.2583 0.7941 0.2677", "Zr": "0.6376 0.9727 0.7130; 0.6857 0.5483 0.6311; 0.7678 0.9620 0.5480; 0.8520 0.5475 0.4646; 0.9393 0.9617 0.3803; 0.0222 0.5323 0.2941", "Hf": "0.1618 0.4767 0.7043; 0.2451 0.0481 0.6195; 0.3307 0.4620 0.5354; 0.4150 0.0494 0.4520; 0.4955 0.4620 0.3688; 0.5456 0.0359 0.2887"}}, "run_times": ["a search of the faces with the learned potential PET-MAD, 5 runs (36 to 38 atoms): 147 to 323 s each on 16 vCPUs (AMD EPYC, Intel Xeon).", "relaxations with the learned potential PET-MAD, 2 runs (36 to 38 atoms): 30 to 45 s each on 8 vCPUs (AMD EPYC, Intel Xeon).", "a film's PBEsol single point in Quantum ESPRESSO (36 atoms): 506 s on 16 vCPUs (AMD EPYC).", "a crystal's PBEsol single point in Quantum ESPRESSO (12 atoms): 38 s on 8 vCPUs (AMD EPYC)."]}